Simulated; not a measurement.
{"formula": "Sc2Co12As7", "space_group": "P-6", "property": "relaxed structure and formation energy", "method": {"name": "r²SCAN", "program": "dft", "known_error": "On magnetic metals in our tests, it missed measured formation enthalpies by 0.08 eV per atom and volumes by 2% on average. Its competing phases and elements may have used any of our builds. Put on one zero, their energies agreed within 0.13 meV per atom in nine of ten, but about one magnetic run in fifty ended in another state."}, "notes": ["A learned potential took the relaxation's first steps, and DFT finished it. No distortion of lower symmetry was looked for, except any that an order of spins or orbitals brings, so the crystal may be unstable against one.", "The hull is built from a list of measured and predicted phases of these elements, in the same method. Most of those were relaxed by a learned potential and then loosely by DFT, which in a few left the potential's cell as it was.", "In our tests the cohesive energies of 22 transition metals missed by 0.4 eV per atom on average, and a compound carries its elements' errors in proportion.", "The states at the Fermi level are averaged over about 0.1 eV.", "A label such as Sc1 counts that element's sites, in the structure's order.", "The formation energy is relative to hcp Sc (ferromagnetic in r²SCAN, unlike the real metal; the moments lower that metal by about 40 meV per Sc atom), ferromagnetic fcc Co (lower in r²SCAN than its usual form) and black As (not its usual form).", "Our list of phases has no other structure of this formula, so none was compared.", "r²SCAN puts the magnetic metals Cr, Fe and Co too low in energy beside many of their compounds, so one that has been made can seem unstable, most of all where that element is among its competing phases. In our tests, the formation energies of CoSb, Co₂P, Zr₂Co, HfCo₂, FeGe, FeSi and Cr₃Si lay about 0.1 to 0.2 eV per atom above measured ones, but those of Pt's alloys with Cr or Fe (CrPt₃, FePt, FePt₃ and Fe₃Pt) lay about as far below.", "r²SCAN can give a metal moments that are too large, or that the real one lacks, and can choose the wrong order."], "values": {"formation_energy_eV_per_atom": -0.355, "energy_above_hull_meV_per_atom": 48, "cohesive_energy_eV_per_atom": 4.4, "band_gap_eV": 0.0, "states_at_fermi_level_per_eV_per_atom": 0.37, "unenhanced_sommerfeld_coefficient_mJ_per_K2_per_mol_of_atoms": 0.87, "density_g_per_cm3": 8.14, "volume_Å3_per_atom": 12.83, "magnetic_order": "ferromagnetic", "kind_of_order_is_decided_in_this_method": true, "net_moment_μB_per_formula_unit": 9.32, "dimensions_of_bonding": 3, "is_polar": false, "nearest_neighbours_Å": {"Co–As": 2.23, "Sc–As": 2.84}, "neighbours": {"Sc1": "6 As at 2.84 Å and 12 Co (6 at 3.05, 3 at 3.08 and 3 at 3.24 Å) [ScAs₆ trigonal prism]", "Sc2": "6 As at 2.84 Å and 9 Co (6 at 3.01 and 3 at 3.14 Å) [ScAs₆ trigonal prism]", "Co1 and Co3": "4 As at 2.26 to 2.37 Å, 5 Co at 2.50 to 2.85 Å and 3 Sc at 3.01 to 3.24 Å [CoAs₄ tetrahedron, angles 103 to 114°]", "Co2": "4 As (1 at 2.23, 1 at 2.30 and 2 at 2.33 Å), 7 Co at 2.50 to 2.74 Å and 1 Sc at 3.08 Å [CoAs₄ tetrahedron, angles 98 to 115°]", "Co4": "5 As (1 at 2.42, 2 at 2.51 and 2 at 2.62 Å) and 9 Co at 2.67 to 2.94 Å", "As1": "9 Co (3 at 2.23 and 6 at 2.51 Å)", "As2": "7 Co (5 at 2.26 to 2.33 and 2 at 2.62 Å) and 2 Sc at 2.84 Å", "As3": "7 Co at 2.28 to 2.42 Å and 2 Sc at 2.84 Å"}, "shortest_distances_of_other_pairs_Å": {"Sc–Sc": 3.7}, "lowest_mixture_of_other_formulas": [{"formula": "Co", "share_of_atoms": 0.452}, {"formula": "CoAs2", "space_group": "P2_1/c", "share_of_atoms": 0.357, "formation_energy_eV_per_atom": -0.277, "structure_is_from": "the Materials Project"}, {"formula": "ScAs", "space_group": "Fm-3m", "share_of_atoms": 0.191, "formation_energy_eV_per_atom": -1.593, "structure_is_from": "the Materials Project"}], "energy_above_that_mixture_meV_per_atom": 48}, "structure": {"cell": {"a": 9.167, "c": 3.703}, "sites": [["Sc", "1a", 0, 0, 0], ["Sc", "1d", "1/3", "2/3", 0.5], ["Co", "3j", 0.0957, 0.3909, 0], ["Co", "3j", 0.3869, 0.211, 0], ["Co", "3k", 0.0501, 0.7647, 0.5], ["Co", "3k", 0.5481, 0.1203, 0.5], ["As", "1e", "2/3", "1/3", 0], ["As", "3j", 0.0829, 0.6303, 0], ["As", "3k", 0.2535, 0.0414, 0.5]], "relaxed_in": "r²SCAN", "before_relaxation": {"source": "a calculated one from the Open Quantum Materials Database", "space_group": "P-6", "cell": {"a": 9.287, "c": 3.641}, "sites": [["Sc", "1a", 0, 0, 0], ["Sc", "1d", "1/3", "2/3", 0.5], ["Co", "3j", 0.1032, 0.3928, 0], ["Co", "3j", 0.3888, 0.2129, 0], ["Co", "3k", 0.0483, 0.7682, 0.5], ["Co", "3k", 0.5363, 0.1018, 0.5], ["As", "1e", "2/3", "1/3", 0], ["As", "3j", 0.079, 0.6243, 0], ["As", "3k", 0.2555, 0.041, 0.5]]}}, "notes_on_the_results": {"notes": ["Through its 6 As, each Sc shares faces with 2 Sc, edges with 12 Co, and corners with 18 Co. Through their 4 As, Co1 and Co3 each share edges with 3 Sc and 5 Co, and corners with 2 Sc and 14 Co (Co–As–Co 103 to 143°). Through its 4 As, Co2 shares edges with 1 Sc and 7 Co, and corners with 4 Sc and 12 Co (Co–As–Co 105 to 143°). Through its 5 As, Co4 shares edges with 1 Sc and 11 Co, and corners with 4 Sc and 12 Co (Co–As–Co 109 to 141°).", "The relaxed crystal is itself among the listed phases, one built by analogy with a form of Sc₂Co₁₂P₇."]}, "run_times": {"relaxation_and_ground_state": ["The learned potential PET-OMat, first guess at the structure, which DFT may not use (21 atoms): 9 s on 4 vCPUs (Intel Xeon).", "r²SCAN single point (21 atoms, 63 k-points, spin-polarised): 2.0 min on 4 vCPUs (Intel Xeon).", "r²SCAN single point, 21 runs: from 7 s (21 atoms, 275 k-points, light settings) to 7.8 min (42 atoms, 216 k-points, spin-polarised, light settings) on 16 vCPUs, summing to 42 min.", "r²SCAN single point (42 atoms, 150 k-points, spin-polarised, light settings): 3.7 min on 32 vCPUs (Intel Xeon).", "r²SCAN relaxation, 4 runs (spin-polarised): from 56 s (21 atoms, 160 k-points, 8 steps) to 12 min (42 atoms, 75 k-points, 19 steps) on 16 vCPUs, summing to 22 min.", "r²SCAN single point, 3 runs (21 atoms, 275 k-points, spin-polarised, light settings): 99 s to 7.8 min each on 16 vCPUs, summing to 13 min.", "r²SCAN single point with band energies (21 atoms, 468 k-points, bands at 118 k-points, spin-polarised): 65 s on 16 vCPUs (AMD EPYC).", "Together these used 23 vCPU-hours."]}}